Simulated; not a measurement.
{"formula": "AuSbAs2", "space_group": "R3m", "property": "optical response and colour of a metal", "method": {"name": "r²SCAN", "program": "dft", "known_error": "In our tests on 21 metals, its reflectance near 633 nm missed the measured one by 4 percentage points in the median, but by 19 to 28 in copper, TiN and AuAl₂, and in an earlier test by 38 in VN."}, "notes": ["The spectrum is that of independent particles, without local fields or spin–orbit coupling. The free electrons' damping isn't calculated, but taken as 0.1 eV. The transitions between bands are smeared by 0.1 eV, and their lifetimes, which would smooth peaks and dips, are left out.", "A reflectance is a flat surface's at normal incidence, and the colour is that of its mirror reflection in daylight. They and ε are means over polarisations. The film is free-standing and has that mean ε, and the sunlight is AM1.5G. The sphere is far smaller than the wavelength, and a value for a range is a mean over photon energy.", "r²SCAN puts the filled d bands of Au too high, so any transitions from them begin too low, in a true metal by some tenths of an eV.", "The lowest plasmon is taken as the first energy at which ε₁ rises through zero with an ε₂ under 2, or under 5 if that zero is sharp. The strongest peak of energy loss can lie far higher. Over 8 eV ε₁ often grazes zero, so the plasmon can be many eV wide, and another zero could have counted. Its energy hasn't been tested against measurement."], "structure": {"cell": {"a": 3.895, "c": 19.647}, "sites": [["Au", "3a", 0, 0, 0], ["Sb", "3a", 0, 0, 0.2469], ["As", "3a", 0, 0, 0.49], ["As", "3a", 0, 0, 0.7438]], "relaxed_in": "r²SCAN", "starting_structure": "a calculated one from the Alexandria database"}, "values": {"unscreened_plasma_energy_of_free_electrons_eV": 9.18, "least_unscreened_plasma_energy_over_polarisations_eV": 9.07, "polarisation_of_plasmon_and_onset": "none, as they are those of the mean ε", "lowest_plasmon_eV": 16.76, "interband_onset_eV": null, "reflectance_percent": {"450 nm": 87, "550 nm": 87, "633 nm": 88, "650 nm": 88}, "permittivity_at_633_nm": {"ε1": -41, "ε2": 20}, "interband_ε2": {"0.5 eV": 126, "0.75 eV": 100, "1 eV": 60, "1.25 eV": 75, "1.5 eV": 37, "2 eV": 18, "3 eV": 5.8, "5 eV": 2.0}, "plasmonic_quality_−ε1/ε2_at_633_nm": 2.0, "colour_CIELAB": {"L*": 95, "a*": 0, "b*": 0, "C*": 0}, "sunlight_absorbed_by_an_opaque_piece_percent": 12, "daylight_through_a_10_nm_film_percent": 13, "width_of_hyperbolic_range_eV": 0.0, "absorption_of_a_small_sphere_in_water_um2_per_um3": {"400 to 700 nm": 4.5, "700 to 1350 nm": 1.1}, "mean_interband_ε2_from_800_to_2500_nm": 77}, "ground_state": {"method": "r²SCAN", "program": "dft", "energy_above_hull_meV_per_atom": 126, "magnetic_order": "none"}, "notes_on_the_results": {"notes": ["The free electrons' plasma energy is 9.18 eV (9.2 across c and 9.1 along c). With the transitions between bands, the lowest plasmon lies at 16.76 eV, where the mean ε₁ rises through zero and ε₂, with the free electrons' part, is 0.57.", "Up to 8 eV, the mean ε₂ of the transitions between bands has a local peak of 3.9 at 6.7 eV. It is already over 1 at 0.3 eV, the lowest energy that is looked at, so no onset is given. A clear window, in which it stays under 1 just above the plasmon, is looked for only where the plasmon lies under 5 eV.", "At 633 nm, depending on the polarisation, it reflects 89% across c and 86% along c, a contrast of 3 points.", "The absorption of a small sphere of it in water has no strong, clear peak between 0.5 and 5 eV, but rises to 241 μm² per μm³ by 5 eV. The sphere's plasmon needs ε₁ near −3.5 and a small ε₂.", "The remaining notes are on the crystal's structure and ground state.", "Another structure of this formula, one from Alexandria in space group C2/m, lies 91 meV per atom below the crystal."]}, "run_times": {"this_property": ["r²SCAN single point with independent-particle optics (4 atoms, 864 k-points, 60 bands, k·p interpolation between the k-points): 82 s on 4 vCPUs (Intel Xeon)."]}}